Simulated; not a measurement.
{"formula": "SrIrSn2", "space_group": "P2_1/m", "property": "optical response and colour of a metal", "method": {"name": "r²SCAN", "program": "dft", "known_error": "In our tests on 21 metals, its reflectance near 633 nm missed the measured one by 4 percentage points in the median, but by 19 to 28 in copper, TiN and AuAl₂, and in an earlier test by 38 in VN."}, "notes": ["The spectrum is that of independent particles, without local fields or spin–orbit coupling. The free electrons' damping isn't calculated, but taken as 0.1 eV. The transitions between bands are smeared by 0.1 eV, and their lifetimes, which would smooth peaks and dips, are left out.", "A reflectance is a flat surface's at normal incidence, and the colour is that of its mirror reflection in daylight. They and ε are means over polarisations. The film is free-standing and has that mean ε, and the sunlight is AM1.5G. The sphere is far smaller than the wavelength, and a value for a range is a mean over photon energy. The dip is the lowest clear local minimum from 390 to 750 nm, and its place is only rough.", "The lowest plasmon is taken as the first energy at which ε₁ rises through zero with an ε₂ under 2, or under 5 if that zero is sharp. The strongest peak of energy loss can lie far higher. Over 8 eV ε₁ often grazes zero, so the plasmon can be many eV wide, and another zero could have counted. Its energy hasn't been tested against measurement."], "values": {"unscreened_plasma_energy_of_free_electrons_eV": 4.31, "least_unscreened_plasma_energy_over_polarisations_eV": 3.3, "polarisation_of_plasmon_and_onset": "in the direction in which the crystal conducts best", "lowest_plasmon_eV": 12.44, "interband_onset_eV": null, "reflectance_percent": {"450 nm": 37, "550 nm": 45, "633 nm": 51, "650 nm": 51}, "permittivity_at_633_nm": {"ε1": -3.2, "ε2": 13}, "dip_in_reflectance": {"wavelength_nm": 420, "reflectance_percent": 36}, "interband_ε2": {"0.5 eV": 40, "0.75 eV": 34, "1 eV": 26, "1.25 eV": 20, "1.5 eV": 15, "2 eV": 12, "3 eV": 8.7, "5 eV": 6.8}, "plasmonic_quality_−ε1/ε2_at_633_nm": 0.25, "colour_CIELAB": {"L*": 73, "a*": 3, "b*": 10, "C*": 11}, "sunlight_absorbed_by_an_opaque_piece_percent": 45, "daylight_through_a_10_nm_film_percent": 41, "width_of_hyperbolic_range_eV": 0.0, "absorption_of_a_small_sphere_in_water_um2_per_um3": {"400 to 700 nm": 23, "700 to 1350 nm": 8.5}, "mean_interband_ε2_from_800_to_2500_nm": 26}, "structure": {"cell": {"a": 4.713, "b": 4.623, "c": 9.781, "beta": 103.5}, "sites": [["Sr", "2e", 0.1169, 0.25, 0.2213], ["Ir", "2e", 0.3178, 0.25, 0.6388], ["Sn", "2e", 0.4412, 0.25, 0.9096], ["Sn", "2e", 0.7512, 0.25, 0.5016]], "relaxed_in": "r²SCAN", "starting_structure": "a calculated one from the Alexandria database"}, "ground_state": {"method": "r²SCAN", "program": "dft", "energy_above_hull_meV_per_atom": 0, "magnetic_order": "none"}, "notes_on_the_results": {"notes": ["The free electrons' plasma energy is 4.31 eV (5.0 along b, 4.5 at 3° from a and 3.3 nearly perpendicular to the ab plane). The plasmon is given for light polarised in the direction in which the crystal conducts best. That polarisation's ε₁ first rises through zero at 1.88 eV, but with an ε₂ of 15 that is too damped to count as a plasmon. The lowest zero that is sharp, or has little loss, is the plasmon at 12.44 eV.", "Up to 8 eV, the mean ε₂ of the transitions between bands has a local peak of 7.5 at 6.2 eV. For light polarised in the direction in which the crystal conducts best, the ε₂ of the transitions between bands is already over 1 at 0.3 eV, the lowest energy that is looked at, so no onset is given. A clear window, in which it stays under 1 just above the plasmon, is looked for only where the plasmon lies under 5 eV.", "At 633 nm, by axis, ε is −8.8 + 14i perpendicular to the ab plane, −0.63 + 16i along b and −0.15 + 8.0i along a. Depending on the polarisation, the reflectance runs from 39 to 63%, a contrast of 24 points.", "The absorption of a small sphere of it in water has no strong, clear peak between 0.5 and 5 eV, but rises to 57 μm² per μm³ by 5 eV. The sphere's plasmon needs ε₁ near −3.5 and a small ε₂.", "From 3.31 eV to 6.52 eV, ε₁ is negative for one polarisation and positive for another, and that is the widest of several such stretches. But to count as hyperbolic it has to be larger in size than ε₂ in both, and no such range is 0.05 eV wide. Within that stretch it comes nearest at 5.04 eV, where ε is −2.7 + 7.6i perpendicular to the ab plane and 2.7 + 7.4i along a."]}, "run_times": {"this_property": ["r²SCAN single point with independent-particle optics (8 atoms, 270 k-points, 135-point k-mesh for the optics, 136 bands, k·p interpolation between the k-points): 88 s on 4 vCPUs (AMD EPYC)."]}}